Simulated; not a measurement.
{"formula": "KInBr4", "space_group": "Pnna", "property": "band gap", "method": {"name": "HSE06, without phonons or spin–orbit coupling, but for the values that name the coupling", "program": "dft", "known_error": "In our tests on ten ionic halides to which it gave 4 to 6 eV, HSE06 was 1.1 to 2.6 eV narrower than the measured band gap."}, "notes": ["The change that spin–orbit coupling makes to the gap is from HSE06 made self-consistent with it."], "values": {"band_gap_eV": 4.1, "gap_type": "direct", "valence_top_at": "Γ", "conduction_bottom_at": "Γ", "least_direct_gap_eV": 4.1, "band_gap_with_spin_orbit_eV": 3.93, "least_direct_gap_with_spin_orbit_eV": 3.93}, "structure": {"cell": {"a": 7.864, "b": 10.199, "c": 10.325}, "sites": [["K", "4d", 0.177, 0.25, 0.25], ["In", "4c", 0.25, 0, 0.6793], ["Br", "8e", 0.0049, 0.546, 0.3208], ["Br", "8e", 0.1521, 0.6923, 0.9549]], "relaxed_in": "r²SCAN+rVV10", "starting_structure": "a measured one from the Crystallography Open Database"}, "ground_state": {"method": "r²SCAN+rVV10", "program": "dft", "energy_above_hull_meV_per_atom": 0, "band_gap_eV": 3.38, "magnetic_order": "none"}, "run_times": {"this_property": ["HSE06 single point with band energies (24 atoms, 8 k-points, bands at 4 k-points): 27 s on 32 vCPUs (AMD EPYC).", "r²SCAN+SOC single point with band energies (24 atoms, 12 k-points, with a search for the band edges over many further k-points): 31 s on 16 vCPUs (AMD EPYC).", "HSE06+SOC single point (24 atoms, 8 k-points): 83 s on 32 vCPUs (AMD EPYC).", "r²SCAN single point (24 atoms, 3×3×3 k-mesh): 20 s on 4 vCPUs (AMD EPYC).", "r²SCAN single point (24 atoms, 54 k-points): 12 s on 16 vCPUs (AMD EPYC).", "r²SCAN single point with band energies (24 atoms, 3×3×3 k-mesh, bands at 47 k-points): 15 s on 16 vCPUs (AMD EPYC).", "r²SCAN single point with band energies (24 atoms, 3×3×3 k-mesh, bands at 4 k-points): 34 s on 4 vCPUs (AMD EPYC).", "Together these used 78 vCPU-minutes."]}}